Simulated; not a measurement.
{"material": "amorphous SiO₂/largely crystalline HfO₂ with an oxide layer of 75% Sr and 25% Ga", "family": "dipole layers between amorphous silica and largely crystalline hafnia", "design": {"dopant": "Sr", "codopant": "Ga", "share": 25}, "added_cations_1e14_per_cm2": {"Ga": 1.81, "Sr": 5.44}, "method": "Learned potentials made this structure. NEP89 quenched the two films, and PET-MAD relaxed them, and then, with every mass set to 25 u, melted the middle of the stack at 5000 K, held it at 3200 K for 4.5 ps, cooled it to 1400 K in 9 ps and then to 100 K, and relaxed it. r²SCAN at 500 eV (PAW, Γ point, dipole correction) then relaxed it for up to 12 steps, towards 0.12 eV/Å. Atoms tagged 0 stayed where the potentials put them, and those tagged 2 moved as one body. The undoped stacks' and crystalline oxides' values were calculated beforehand in the DFT code, with the same PAW files. A threshold shift is the vacuum step of a blank, which is the same stack with a layer of HfO₂, less this stack's.", "check_against_measurements": "This method missed its check: for six elements, differences between mean shifts were 0.32 V off, where 0.25 was allowed and predicting no change gives 0.44. That supports a large change's direction, and not its size. The other quantities are unchecked. No measured shift was compared for Ga. Measured with Sr alone, in other stacks: the most negative of five caps of unknown dose (Kirsch et al., Applied Physics Letters, 2008), whose shifts were 0.25 to 0.6 V in size (Sivasubramani et al., VLSI Symposium 2007).", "limits": "There is no silicon channel, gate metal or fixed charge, and the layer was put at the interface by hand. The potentials have no explicit long-range electrostatics. PET-MAD's energies favour large dipoles more than r²SCAN's do, so it probably exaggerates differences between layers. The slab's free faces can set its gap. The melt's height is fixed by an assumed volume for each oxide, which the added thickness mostly repeats.", "note": "This is one small glass. Its step scatters from glass to glass by 0.6 to 1.2 V, depending on the layer, so only the mean of many is a prediction. A state's shares are as the DFT code divides it among the atoms, and another division would give other shares.", "zero_of_the_shifts": "The blank only adds HfO₂ to HfO₂, which should shift nothing, yet its vacuum step lies 0.26 ± 0.05 V from that of the stack with no layer, for an unknown cause. So the zero of these shifts is unsure by about that much, and those from the blank were mostly more negative than the measured ones.", "threshold_shift_of_all_cells_V": {"mean": -0.777, "standard_error": 0.074, "cells": 128, "mean_from_the_stack_with_no_layer": -0.512}, "r2SCAN": {"vacuum_step_hafnia_less_silica_eV": 1.15, "slab_gap_eV": 3.869, "highest_filled_state_shares": {"Si": 0.0, "O": 0.94, "Hf": 0.05, "Sr": 0.0, "Ga": 0.0}, "lowest_empty_state_shares": {"Si": 0.23, "O": 0.68, "Hf": 0.02, "Sr": 0.05, "Ga": 0.01}, "threshold_shift_V": -1.547, "largest_force_left_eV_per_angstrom": 0.117, "dopants": {"Ga": {"effective_coordination_number": 4.44, "oxygen_bond_angstrom": 1.874, "share_of_its_oxygens_on_Si": 0.38, "share_of_its_oxygens_on_Hf": 0.75}, "Sr": {"effective_coordination_number": 5.95, "oxygen_bond_angstrom": 2.598, "share_of_its_oxygens_on_Si": 0.41, "share_of_its_oxygens_on_Hf": 0.74}}, "Si_O_Si_bridges": 41, "oxygens_on_one_Si": 14, "O_O_bonds": 0}, "structure_from_the_learned_potentials": {"cell_angstrom": [10.5, 10.5, 30.0], "elements": "Si O O Si Si Si Si O O Si Si O Si O O O O O O Si O O Si O O O O Si O Si O Si O O O O O O Si O O O Si O Si O Si Si O Si O Si Si O O Si O O O O O O O Si O Si O O O O O O O O O O Hf O O O O O O Hf Hf O Hf Hf Hf Hf O Hf O O Hf Hf Hf O O O O O O Hf Hf O O O O O O O Hf O O Hf O O O O O Hf O Hf O O O O O O O Hf O Hf O Hf Hf O O O Hf O Hf Hf O O Sr O Sr Sr Ga Ga O O Sr O Sr O Sr O O", "tags": "11100111110010101000110110011010100010101011100001110010100110110111010111121121121111111211121121112122112111212211122121112212122112112111221111111111111111111", "positions_angstrom": [[10.103, 10.065, 13.932], [3.975, 4.38, 10.722], [2.73, 9.878, 11.683], [3.596, 3.694, 6.703], [5.059, 10.08, 8.523], [3.184, 5.633, 11.503], [8.29, 1.735, 14.708], [9.886, 9.882, 12.333], [9.291, 4.713, 12.88], [2.226, 8.323, 11.518], [6.963, 6.134, 8.29], [6.933, 4.547, 8.581], [10.002, 9.201, 10.861], [4.485, 0.013, 5.312], [3.938, 5.64, 12.898], [4.47, 0.942, 7.827], [8.675, 0.121, 14.5], [0.477, 1.61, 7.97], [4.698, 9.013, 7.375], [1.615, 8.083, 7.162], [5.019, 7.192, 18.644], [10.203, 5.685, 9.478], [4.222, 6.594, 6.656], [10.177, 3.326, 11.01], [7.633, 3.447, 11.005], [10.227, 4.294, 7.312], [6.672, 10.283, 8.69], [3.824, 0.464, 11.106], [1.536, 10.438, 16.615], [5.058, 1.201, 6.31], [7.378, 6.526, 12.372], [3.952, 9.093, 5.911], [9.928, 10.434, 9.793], [4.401, 7.62, 5.375], [2.312, 8.982, 5.953], [0.42, 6.954, 7.089], [9.808, 6.201, 14.84], [8.428, 6.353, 7.588], [4.103, 3.1, 9.709], [5.656, 6.439, 7.398], [1.819, 7.745, 12.967], [4.059, 3.789, 8.251], [1.906, 0.917, 15.305], [3.252, 1.81, 10.276], [7.11, 3.237, 9.47], [4.502, 2.638, 5.859], [7.608, 0.792, 7.79], [0.862, 3.185, 7.787], [8.03, 2.126, 8.662], [7.259, 7.575, 11.153], [0.787, 0.631, 14.158], [0.546, 4.557, 10.352], [9.959, 5.845, 7.828], [2.048, 3.235, 6.687], [0.855, 8.375, 10.64], [10.395, 0.1, 8.224], [6.814, 6.902, 9.715], [1.39, 3.783, 9.214], [3.802, 5.15, 6.055], [4.476, 9.953, 9.976], [1.807, 5.032, 15.023], [8.996, 0.065, 7.361], [3.35, 0.31, 14.934], [2.773, 3.914, 15.685], [0.916, 9.347, 7.963], [8.922, 3.446, 12.054], [5.666, 2.569, 9.816], [4.896, 1.026, 12.139], [6.688, 1.162, 6.474], [1.59, 5.201, 11.408], [2.917, 7.122, 7.571], [6.267, 8.678, 11.753], [3.91, 2.448, 20.585], [9.011, 10.268, 19.994], [0.069, 6.095, 19.696], [6.813, 0.437, 24.688], [6.566, 7.784, 17.243], [8.409, 2.208, 13.062], [8.742, 6.213, 23.047], [4.103, 4.866, 19.729], [3.976, 0.8, 17.767], [10.007, 4.173, 22.306], [6.721, 1.76, 15.215], [5.836, 0.825, 16.943], [1.272, 6.916, 14.634], [6.338, 1.806, 19.914], [3.47, 2.842, 18.628], [5.919, 5.838, 19.897], [0.236, 2.619, 21.055], [5.34, 6.013, 23.557], [6.855, 4.171, 20.217], [5.653, 2.509, 21.718], [3.55, 10.368, 20.511], [3.653, 9.604, 23.515], [7.122, 10.474, 19.951], [10.416, 6.108, 21.728], [7.679, 7.791, 22.341], [5.426, 2.89, 17.566], [0.61, 9.058, 19.323], [1.763, 1.854, 18.364], [6.725, 5.014, 24.531], [5.55, 6.192, 16.406], [0.445, 7.714, 22.811], [5.573, 10.056, 23.497], [4.574, 8.743, 19.857], [7.563, 6.784, 18.775], [7.486, 2.88, 22.598], [6.248, 6.323, 21.769], [7.543, 1.106, 17.903], [6.394, 8.71, 20.834], [2.064, 2.676, 22.432], [5.423, 9.328, 16.068], [2.817, 0.748, 22.26], [6.138, 8.084, 23.667], [7.541, 7.372, 15.309], [9.6, 7.67, 18.9], [7.762, 4.269, 17.241], [6.458, 0.469, 21.88], [4.698, 4.3, 22.534], [9.18, 7.798, 20.942], [3.586, 6.745, 24.059], [2.939, 4.214, 21.496], [3.552, 7.634, 21.11], [2.091, 0.016, 19.025], [8.621, 9.47, 22.958], [9.965, 1.005, 22.402], [8.553, 8.764, 17.341], [8.977, 2.6, 24.637], [1.588, 3.778, 20.054], [1.913, 5.839, 22.025], [4.533, 1.491, 23.084], [7.593, 3.023, 18.793], [0.064, 6.974, 17.152], [8.255, 1.129, 23.518], [4.268, 3.746, 15.126], [10.266, 9.643, 21.616], [8.379, 4.256, 23.732], [9.33, 2.34, 15.736], [1.155, 0.804, 20.652], [9.435, 2.685, 19.451], [2.536, 7.872, 22.815], [1.531, 9.803, 22.563], [6.058, 4.355, 16.124], [3.414, 9.369, 16.386], [6.031, 9.633, 18.442], [10.426, 8.706, 14.755], [2.358, 6.378, 18.65], [2.772, 4.275, 17.281], [7.111, 0.313, 11.538], [5.243, 3.447, 12.904], [8.224, 5.831, 13.88], [9.266, 7.73, 15.915], [1.923, 2.515, 15.538], [3.214, 7.18, 10.874], [5.4, 7.414, 13.856], [8.674, 8.319, 10.718], [10.224, 4.376, 16.672], [6.875, 4.628, 14.342], [9.802, 0.582, 17.642], [3.116, 8.831, 18.326], [2.794, 7.681, 15.638]]}, "structure_after_r2SCAN": {"cell_angstrom": [10.5, 10.5, 30.0], "elements": "Si O O Si Si Si Si O O Si Si O Si O O O O O O Si O O Si O O O O Si O Si O Si O O O O O O Si O O O Si O Si O Si Si O Si O Si Si O O Si O O O O O O O Si O Si O O O O O O O O O O Hf O O O O O O Hf Hf O Hf Hf Hf Hf O Hf O O Hf Hf Hf O O O O O O Hf Hf O O O O O O O Hf O O Hf O O O O O Hf O Hf O O O O O O O Hf O Hf O Hf Hf O O O Hf O Hf Hf O O Sr O Sr Sr Ga Ga O O Sr O Sr O Sr O O", "tags": "11100111110010101000110110011010100010101011100001110010100110110111010111121121121111111211121121112122112111212211122121112212122112112111221111111111111111111", "positions_angstrom": [[10.027, 10.374, 13.889], [3.982, 4.445, 10.692], [2.707, 9.963, 11.684], [3.596, 3.694, 6.703], [5.059, 10.08, 8.523], [3.188, 5.693, 11.496], [8.252, 2.036, 14.708], [9.745, 10.103, 12.306], [9.322, 4.931, 12.708], [2.208, 8.4, 11.618], [6.963, 6.134, 8.29], [6.933, 4.547, 8.581], [9.959, 9.298, 10.903], [4.485, 0.013, 5.312], [3.989, 5.685, 12.858], [4.47, 0.942, 7.827], [8.608, 0.416, 14.489], [0.477, 1.61, 7.97], [4.698, 9.013, 7.375], [1.615, 8.083, 7.162], [5.022, 7.655, 18.569], [10.218, 5.704, 9.468], [4.222, 6.594, 6.656], [10.195, 3.354, 11.004], [7.654, 3.528, 10.958], [10.227, 4.294, 7.312], [6.672, 10.283, 8.69], [3.82, 0.511, 11.096], [1.488, 10.831, 16.508], [5.058, 1.201, 6.31], [7.313, 6.654, 12.327], [3.952, 9.093, 5.911], [9.956, 10.477, 9.785], [4.401, 7.62, 5.375], [2.312, 8.982, 5.953], [0.42, 6.954, 7.089], [9.679, 6.47, 14.811], [8.428, 6.353, 7.588], [4.111, 3.138, 9.726], [5.656, 6.439, 7.398], [1.914, 7.894, 13.109], [4.059, 3.789, 8.251], [1.831, 1.274, 15.179], [3.247, 1.857, 10.271], [7.108, 3.24, 9.462], [4.502, 2.638, 5.859], [7.608, 0.792, 7.79], [0.862, 3.185, 7.787], [8.03, 2.126, 8.662], [7.21, 7.682, 11.102], [0.693, 0.97, 14.042], [0.564, 4.582, 10.351], [9.959, 5.845, 7.828], [2.048, 3.235, 6.687], [0.791, 8.427, 10.808], [10.395, 0.1, 8.224], [6.812, 6.953, 9.679], [1.39, 3.783, 9.214], [3.802, 5.15, 6.055], [4.421, 9.982, 9.952], [1.769, 5.372, 14.943], [8.996, 0.065, 7.361], [3.258, 0.656, 14.777], [2.732, 4.254, 15.6], [0.916, 9.347, 7.963], [8.932, 3.596, 12.004], [5.668, 2.584, 9.815], [4.902, 1.08, 12.116], [6.688, 1.162, 6.474], [1.609, 5.231, 11.392], [2.917, 7.122, 7.571], [6.208, 8.789, 11.666], [3.907, 2.904, 20.522], [9.03, 10.819, 19.944], [0.13, 6.552, 19.578], [6.83, 0.936, 24.588], [6.537, 8.211, 17.157], [8.378, 2.459, 13.071], [8.76, 6.713, 22.948], [4.109, 5.315, 19.623], [3.926, 1.23, 17.664], [10.024, 4.672, 22.206], [6.674, 2.089, 15.162], [5.811, 1.228, 16.938], [1.202, 7.257, 14.839], [6.324, 2.268, 19.824], [3.43, 3.3, 18.578], [5.936, 6.296, 19.817], [0.258, 3.102, 20.97], [5.358, 6.513, 23.457], [6.856, 4.626, 20.139], [5.665, 3.007, 21.625], [3.548, 10.834, 20.408], [3.67, 10.104, 23.416], [7.14, 10.954, 19.886], [10.437, 6.605, 21.638], [7.696, 8.291, 22.241], [5.42, 3.317, 17.543], [0.574, 9.525, 19.172], [1.73, 2.29, 18.245], [6.742, 5.514, 24.431], [5.5, 6.559, 16.365], [0.462, 8.214, 22.711], [5.59, 10.555, 23.397], [4.586, 9.224, 19.779], [7.566, 7.199, 18.682], [7.504, 3.379, 22.498], [6.295, 6.802, 21.67], [7.553, 1.548, 17.848], [6.406, 9.199, 20.75], [2.082, 3.176, 22.332], [5.38, 9.754, 16.03], [2.834, 1.248, 22.16], [6.156, 8.584, 23.568], [7.416, 7.802, 15.267], [9.63, 8.076, 18.797], [7.763, 4.685, 17.156], [6.475, 0.968, 21.78], [4.716, 4.8, 22.434], [9.191, 8.279, 20.806], [3.603, 7.244, 23.959], [2.955, 4.716, 21.406], [3.63, 8.095, 21.049], [2.08, 0.467, 18.929], [8.638, 9.97, 22.859], [9.982, 1.504, 22.303], [8.577, 9.138, 17.249], [8.995, 3.1, 24.537], [1.642, 4.22, 19.932], [1.931, 6.339, 21.925], [4.55, 1.99, 22.984], [7.592, 3.467, 18.725], [0.151, 7.37, 16.944], [8.272, 1.629, 23.418], [4.246, 4.052, 15.111], [10.283, 10.138, 21.537], [8.396, 4.756, 23.632], [9.304, 2.668, 15.704], [1.158, 1.285, 20.548], [9.465, 3.216, 19.323], [2.553, 8.372, 22.715], [1.549, 10.303, 22.464], [6.032, 4.736, 16.105], [3.386, 9.778, 16.292], [6.045, 10.094, 18.372], [10.365, 9.013, 14.678], [2.454, 6.842, 18.454], [2.712, 4.66, 17.182], [7.126, 0.402, 11.678], [5.247, 3.512, 12.973], [8.253, 5.971, 13.764], [9.154, 8.048, 15.8], [1.863, 2.873, 15.403], [3.161, 7.257, 10.913], [5.342, 7.509, 13.822], [8.635, 8.423, 10.712], [10.261, 4.646, 16.788], [6.854, 4.895, 14.307], [9.794, 0.967, 17.604], [3.121, 9.294, 18.256], [2.799, 7.993, 15.757]]}, "run_times": ["melt and quench of 2 cells with the learned potential PET-MAD, 64 runs (161 atoms): 2,079 to 7,228 s each on 4 vCPUs (AMD EPYC, Intel Xeon).", "r²SCAN relaxation, 128 runs (161 atoms): 100 to 903 s each on 16 vCPUs (AMD EPYC, Intel Xeon).", "HSE06 single point, 4 runs (161 atoms): 386 to 603 s each on 16 vCPUs (AMD EPYC)."]}